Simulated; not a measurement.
{"formula": "Sr2Bi2O7", "space_group": "Imma", "property": "point defect", "of": {"defect": "Bi on Sr's site", "site": ["Sr", "4a", 0, 0, 0]}, "method": {"name": "HSE06 supercell at one k-point, with the atoms held where r²SCAN left them after a search in PBEsol, and corrected for its size", "program": "VASP 6.6.1, with our DFT code for the band gap and the permittivities, and pydefect 0.10.1 for the correction"}, "notes": ["Only the nearest neighbours are listed, so longer bonds may be left out.", "A shallow level's depth isn't the hybrid's own, since the model takes its mass and permittivity from the study in r²SCAN."], "caution": "Some of these results are doubtful; see the notes after them.", "structure": {"cell": {"a": 7.814, "b": 10.811, "c": 7.892}, "sites": [["Sr", "4a", 0, 0, 0], ["Sr", "4c", 0.25, 0.25, 0.25], ["Bi", "4b", 0, 0, 0.5], ["Bi", "4d", 0.25, 0.25, 0.75], ["O", "4e", 0, 0.25, 0.8526], ["O", "8h", 0, 0.0949, 0.2747], ["O", "16j", 0.2115, 0.1185, 0.5599]], "relaxed_in": "r²SCAN", "starting_structure": "a guess, made by putting other elements into another crystal's structure, and relaxing or resizing it with learned potentials"}, "values": {"host_band_gap_eV": 1.67, "stable_charges": [2, 1, 0], "further_charges_may_be_stable": true, "transition_levels": [{"charges": "+2/+1", "above_valence_band_eV": 0.68, "below_conduction_band_eV": 0.99}, {"charges": "+1/0", "above_valence_band_eV": 1.66, "below_conduction_band_eV": 0.01, "kind": "shallow donor"}]}, "ground_state": {"method": "r²SCAN", "program": "our DFT code", "energy_above_hull_meV_per_atom": 0, "magnetic_order": "none"}, "notes_on_the_results": {"notes": ["Charges from +3 to +1 were calculated, in a supercell of 88 atoms whose images lie 11.1 Å apart. There, at one mean-value k-point, away from Γ, VASP relaxed 13 defect structures with PBEsol, and then, with r²SCAN, the best at each charge that the defect held. A relaxation stops, often at its first step in the second functional, once it is predicted to gain under 4 meV more in the first or 8 meV in the second, and that gain is counted. One that runs out of steps may have up to 50 meV left. The size correction (after Kumagai and Oba) uses a static permittivity of 15 to 24 by axis. Of two sites it is on the one that is lowest at a charge of +3, by 0.46 eV in PBEsol. Its other charges were started only there, and on another site its levels may differ.", "VASP then ran HSE06 on three of the defect's structures and on the perfect cell, with the atoms held. Those are the states that were stable in r²SCAN or might become so, and the hybrid hasn't tested any other charge. The valence-band top is the perfect cell's highest level, moved by r²SCAN's step from its k-point to the true top, and the gap of 1.7 eV is HSE06's by our DFT code. These values leave out spin–orbit coupling, which widens the ground state's gap by 0.04 eV.", "A charge of +3 isn't counted, since its last carriers may belong to the host, and stay near the defect only in so small a cell. But it may be a real state of the defect.", "As the Fermi level rises through the gap, the defect's charge seems to go from +3 to +2, then +1, then 0. (+3/+2) isn't settled, and came out 0.46 eV above the valence-band top and 1.21 eV below the conduction-band bottom. (+2/+1) lies 0.68 eV above the valence-band top and 0.99 eV below the conduction-band bottom. (+1/0) is shallow: no supercell had that charge, and a hydrogen-like model with a calculated band mass of 0.3 free-electron masses binds it by roughly 0.013 eV. No negative state was found to be stable in the gap.", "Counting from the valence-band top, the study from r²SCAN's energies, in the same gap, has (+2/+1) at 0.87 eV; (+1/0) shallow, about 0.013 eV from the conduction-band bottom by a hydrogen-like model. Not all of that study's levels are settled.", "At a charge of +3, it has 7 O at 2.08 to 2.45 Å, where Sr had 6 O at 2.40 to 2.64 Å, and lies 0.3 Å off the site. At a charge of +2, with one unpaired electron and 56% of the atoms' spin on two O, it has 7 O at 2.18 to 2.53 Å, where Sr had 6 O at 2.40 to 2.64 Å, and lies 0.3 Å off the site. At a charge of +1, it has 7 O at 2.24 to 2.59 Å, where Sr had 6 O at 2.40 to 2.64 Å.", "At a charge of +3, HSE06 leaves a force of 0.9 eV/Å, net of any in the perfect cell, on an atom, so that state might gain up to some tenths of an eV by relaxing.", "No run was made at a charge of 0, so a deeper state there isn't ruled out. No run was made at a negative charge, since the search stops where PBEsol shows no level of the defect's own for more electrons, so such a state isn't ruled out.", "The remaining notes are on the crystal's structure and ground state.", "At its size, the gap in r²SCAN is typically 20 to 40% too narrow, by our tests, and can be under half the real one."], "on_the_method": {"known_error": "This sort of defect wasn't checked systematically, but donors' levels deeper than 0.1 eV were 0.3 eV from measured ones on average, and anion vacancies' 0.5 eV."}}, "run_times": {"this_property": ["Our DFT code, r²SCAN single point (22 atoms, 3×3×3 k-mesh): 12 s on 4 vCPUs (AMD EPYC).", "Our DFT code, HSE06 single point with band energies (22 atoms, 48 k-points, bands at 3 k-points): 16 min on 16 vCPUs (AMD EPYC).", "Our DFT code, r²SCAN single point with band energies (22 atoms, 4×4×4 k-mesh, bands at 4 k-points): 23 s on 4 vCPUs (AMD EPYC).", "Our DFT code, r²SCAN DFPT Γ-point phonons, permittivity and Born charges with their ground state (22 atoms, 4×4×4 k-mesh, further k-points of its own for the field's response): 2.1 min on 16 vCPUs (AMD EPYC).", "pydefect, finite-size charge corrections, 21 runs: 2 to 4 s each on 4 vCPUs (AMD EPYC), summing to 71 s.", "Its runs, timed or not, include those on the perfect crystal, and the semilocal search for the defect's structures."]}}